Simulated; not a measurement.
{"material": "amorphous Si₅₆Y₃₁B₁₃ oxide", "family": "silicate glasses and oxynitrides", "design": {"base": "Si", "second": "Y", "second_percent": 31, "third": "B", "third_percent": 13, "fourth": null, "fourth_percent": 0, "nitrogen": 0}, "nominal_atomic_percent": {"B": 4.68, "O": 64.03, "Si": 20.14, "Y": 11.15}, "method": "One cell of this glass, which learned potentials quenched from the melt and DFT then relaxed. One cell's values scatter about the glass's. Springs kept the hot anions from pairing. So fast a quench leaves more disorder than a real glass has, and the composition may really crystallise or unmix. VASP then calculated the cells in r²SCAN+rVV10 at one k-point, without spin. A cell counts as relaxed if no force is over 0.15 eV/Å. A learned potential proposes how the ions follow a strain or a field, and directions in which it slides are pinned. That can leave one cell's modulus a fifth too high. The moduli are Voigt's averages, an upper bound. Neighbours are counted within 1.32 times the cation's usual distance to its three nearest anions, and their means are over the cations. The mean bond length averages each kind of bond's median. The formation energy is from the elements' crystals and molecules, whose runs had their own cutoff and k-meshes, with no correction. The electrons' responses are plain r²SCAN's. The spectrum is of independent electrons on a finer mesh, with the empty bands raised by HSE06's shift. Tauc's line is fitted where α is 30,000 to 200,000 per cm, and no gap is given where it ends well below the cells' lowest transitions. The index is at 633 nm, from ε∞ in a finite field, with that spectrum's dispersion.", "check_against_measurements": {"summary": "Against measurements on dense films and bulk glasses of oxides and oxynitrides, this method's mean error, and its root-mean-square error in a change, were: density 1% low and 5% (45 cases); Young's modulus 18% low and 21% (29 cases); index 1% high and 3% (34 cases); dielectric constant κ 3% low and 37% (76 cases); Tauc gap 13% low and 23% (31 cases, and 1 with no value). Over amorphous materials of all sorts, they were 1% high and 2% for 50 bond lengths, and 1% high and 13% for 53 coordination numbers. No formation energy or thermal conductivity was compared.", "properties": {"density": {"bar": "met", "least_change_taken_as_resolved": "12%"}, "Young's modulus": {"bar": "missed, with an error in a change of 21% (23% among films), against a bar of 11% and 64% for predicting no change", "least_change_taken_as_resolved": "26%"}, "refractive index": {"bar": "missed, with an error in a change of 4.1% among films, against a bar of 3.5% and 19% for predicting no change", "least_change_taken_as_resolved": "7%"}, "dielectric constant κ": {"bar": "missed, with an error in a change of 37% (45% among films), against a bar of 15% and 90% for predicting no change", "least_change_taken_as_resolved": "57%"}, "Tauc gap": {"bar": "missed, with an error in a change of 23%, against a bar of 9% and 39% for predicting no change", "least_change_taken_as_resolved": "26%"}, "mean bond length": {"bar": "missed, with an error in a change of 2.7% among films, against a bar of 2% and 22% for predicting no change", "least_change_taken_as_resolved": "4%"}, "mean coordination number": {"bar": "missed, with an error in a change of 13% (15% among films), against a bar of 10% and 69% for predicting no change", "least_change_taken_as_resolved": "17%"}}}, "atoms_in_the_cell": {"B": 5, "O": 64, "Si": 20, "Y": 11}, "density_g_per_cm3": 3.081, "youngs_modulus_gpa": 76.765, "mean_coordination": 4.611, "mean_bond_length_angstrom": 1.902, "formation_energy_ev_per_atom": -3.186, "bulk_modulus_gpa": 52.466, "shear_modulus_gpa": 30.556, "failures": [], "structure_from_the_learned_potential": {"cubic_cell_side_angstrom": 11.266, "positions_angstrom": {"B": [[5.975, 10.574, 9.93], [0.188, 3.463, 10.975], [0.405, 1.98, 1.632], [1.183, 10.07, 6.118], [3.746, 4.098, 3.524]], "O": [[2.278, 6.277, 1.348], [1.579, 5.728, 6.452], [0.361, 7.083, 10.881], [8.303, 2.022, 8.437], [0.502, 9.818, 9.131], [9.815, 8.613, 2.456], [10.649, 4.329, 7.273], [0.55, 9.989, 2.667], [0.499, 4.588, 0.496], [5.29, 5.522, 9.1], [7.934, 4.82, 9.173], [9.045, 6.643, 0.739], [9.199, 11.072, 7.313], [8.66, 3.68, 1.066], [6.274, 4.345, 11.215], [3.577, 8.493, 10.355], [6.642, 10.379, 5.669], [4.781, 8.616, 1.5], [8.283, 6.97, 7.913], [11.218, 6.686, 8.289], [5.824, 10.749, 2.641], [0.143, 10.893, 5.881], [4.196, 9.291, 5.246], [3.06, 5.323, 3.708], [11.015, 3.717, 9.721], [4.548, 0.65, 5.201], [6.691, 5.012, 2.352], [6.551, 0.524, 9.68], [4.406, 5.525, 6.291], [3.242, 7.377, 7.857], [6.053, 8.108, 6.651], [2.751, 10.229, 1.042], [2.388, 10.761, 6.26], [3.476, 3.142, 2.66], [6.741, 5.711, 4.933], [10.85, 1.793, 7.894], [9.761, 0.223, 9.786], [6.182, 1.132, 7.171], [7.349, 8.582, 1.646], [1.359, 1.048, 1.946], [6.752, 1.576, 4.467], [9.319, 8.88, 9.504], [0.366, 5.965, 3.176], [2.326, 5.689, 10.004], [5.907, 2.988, 9.073], [8.681, 4.132, 3.903], [6.64, 2.402, 1.857], [9.394, 9.242, 5.57], [2.871, 10.957, 3.569], [10.872, 2.616, 2.518], [0.311, 2.25, 0.258], [9.438, 0.022, 2.067], [1.153, 8.713, 6.038], [1.785, 3.336, 8.056], [5.052, 10.537, 10.952], [10.735, 9.816, 0.287], [6.327, 9.494, 9.162], [6.14, 8.404, 3.876], [9.286, 0.699, 4.837], [4.858, 3.834, 4.385], [2.04, 7.671, 3.741], [6.522, 3.905, 6.611], [10.243, 6.333, 5.805], [8.576, 6.624, 3.253]], "Si": [[9.8, 10.81, 5.756], [10.425, 9.999, 9.973], [6.421, 4.454, 9.611], [5.58, 4.681, 5.598], [6.165, 0.691, 5.641], [7.074, 3.835, 1.238], [5.829, 8.996, 5.341], [0.222, 3.236, 8.221], [10.374, 10.056, 1.826], [6.02, 9.188, 2.408], [6.712, 1.693, 8.586], [1.942, 6.279, 2.927], [7.617, 5.323, 3.628], [1.882, 10.839, 2.266], [9.554, 0.994, 8.399], [4.005, 9.44, 0.325], [8.607, 7.62, 1.916], [3.44, 10.74, 5.07], [1.403, 5.929, 0.023], [0.044, 5.845, 6.913]], "Y": [[10.96, 7.895, 4.436], [9.515, 6.664, 9.802], [8.086, 9.016, 7.574], [8.343, 5.057, 6.935], [3.179, 4.962, 8.139], [8.674, 1.756, 3.103], [1.597, 8.006, 9.207], [3.027, 7.184, 5.653], [10.157, 4.712, 2.201], [5.115, 7.667, 8.781], [5.047, 1.561, 2.968]]}}, "structure_relaxed_by_dft": {"cubic_cell_side_angstrom": 11.216, "positions_angstrom": {"B": [[5.959, 10.529, 9.908], [0.177, 3.465, 10.921], [0.391, 1.972, 1.628], [1.172, 10.003, 6.121], [3.725, 4.087, 3.491]], "O": [[2.288, 6.289, 1.322], [1.59, 5.672, 6.391], [0.361, 7.077, 10.814], [8.272, 2.032, 8.405], [0.489, 9.802, 9.05], [9.767, 8.579, 2.432], [10.615, 4.274, 7.209], [0.533, 9.948, 2.699], [0.495, 4.587, 0.496], [5.285, 5.515, 9.041], [7.918, 4.778, 9.143], [9.005, 6.596, 0.73], [9.151, 11.016, 7.287], [8.627, 3.673, 1.067], [6.229, 4.353, 11.172], [3.525, 8.456, 10.301], [6.627, 10.343, 5.632], [4.734, 8.556, 1.509], [8.26, 6.911, 7.863], [11.174, 6.624, 8.228], [5.787, 10.7, 2.642], [0.139, 10.822, 5.831], [4.188, 9.26, 5.214], [3.069, 5.327, 3.677], [10.967, 3.726, 9.661], [4.526, 0.665, 5.202], [6.661, 5.01, 2.349], [6.533, 0.535, 9.673], [4.386, 5.482, 6.261], [3.229, 7.34, 7.805], [6.027, 8.073, 6.626], [2.719, 10.173, 1.051], [2.38, 10.698, 6.271], [3.434, 3.131, 2.627], [6.7, 5.7, 4.928], [10.82, 1.751, 7.88], [9.686, 0.214, 9.772], [6.153, 1.117, 7.162], [7.305, 8.546, 1.609], [1.348, 1.043, 1.928], [6.717, 1.596, 4.447], [9.286, 8.813, 9.487], [0.382, 5.964, 3.152], [2.317, 5.652, 9.943], [5.861, 2.985, 9.034], [8.639, 4.126, 3.916], [6.591, 2.401, 1.845], [9.333, 9.193, 5.531], [2.85, 10.933, 3.575], [10.817, 2.606, 2.525], [0.28, 2.249, 0.254], [9.392, 0.033, 2.041], [1.143, 8.643, 6.061], [1.803, 3.287, 8.021], [5.026, 10.479, 10.924], [10.738, 9.782, 0.289], [6.315, 9.453, 9.133], [6.126, 8.346, 3.854], [9.227, 0.706, 4.818], [4.839, 3.803, 4.347], [2.051, 7.682, 3.717], [6.507, 3.852, 6.569], [10.201, 6.286, 5.745], [8.538, 6.618, 3.249]], "Si": [[9.742, 10.762, 5.726], [10.381, 9.952, 9.934], [6.395, 4.443, 9.569], [5.557, 4.64, 5.568], [6.147, 0.704, 5.625], [7.039, 3.833, 1.234], [5.819, 8.958, 5.312], [0.238, 3.2, 8.176], [10.333, 10.017, 1.817], [5.983, 9.139, 2.394], [6.684, 1.691, 8.568], [1.956, 6.29, 2.901], [7.583, 5.32, 3.628], [1.864, 10.79, 2.277], [9.506, 0.981, 8.379], [3.966, 9.387, 0.33], [8.563, 7.587, 1.895], [3.422, 10.705, 5.07], [1.404, 5.923, 0.01], [0.056, 5.789, 6.848]], "Y": [[10.902, 7.878, 4.409], [9.485, 6.589, 9.751], [8.056, 8.955, 7.555], [8.323, 5.0, 6.887], [3.184, 4.912, 8.1], [8.614, 1.75, 3.076], [1.575, 7.983, 9.109], [3.035, 7.15, 5.623], [10.123, 4.695, 2.224], [5.085, 7.65, 8.745], [5.0, 1.562, 2.956]]}}, "run_times": ["melt and quench on the learned potential PET-MAD-S 1.6 (with VASP's single points, to correct its pressure), 6 runs (100 to 103 atoms): 4,275 to 7,660 s each on 4 vCPUs (AMD EPYC).", "r²SCAN+rVV10 relaxation in VASP, 6 runs (100 to 103 atoms): 243 to 748 s each on 16 vCPUs (AMD EPYC, Intel Xeon).", "r²SCAN response to a field in VASP, 4 runs (100 to 103 atoms): 1,514 to 2,428 s each on 16 vCPUs (AMD EPYC).", "r²SCAN+rVV10 force constants in VASP, 4 runs (100 to 103 atoms): 514 to 648 s each on 16 vCPUs (AMD EPYC).", "r²SCAN+rVV10 elastic constants in VASP, 6 runs (100 to 103 atoms): 667 to 1,848 s each on 16 vCPUs (AMD EPYC, Intel Xeon).", "HSE06 levels in VASP, 4 runs (100 to 103 atoms): 134 to 267 s each on 16 vCPUs (AMD EPYC, Intel Xeon).", "r²SCAN optical spectrum in VASP, 4 runs (100 to 103 atoms): 650 to 1,662 s each on 16 vCPUs (AMD EPYC, Intel Xeon)."]}